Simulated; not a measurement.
{"formula": "MoO3", "space_group": "Pc", "property": "piezoelectric response", "method": {"name": "r²SCAN+rVV10, from the Berry phases and stresses of strained cells, the Born charges and the vibrations at Γ, at 0 K, with the response to a field in r²SCAN", "program": "dft", "known_error": "In our tests of r²SCAN on three crystals like wurtzite, d₃₃ was 2 to 20% from the measured one, and a soft crystal's coefficients, or those whose electrons' and atoms' parts largely cancel, can be much further off."}, "notes": ["The coefficients are the independent ones of one domain, in Voigt's notation, with x along a and y in the plane of a and b. e is for a held strain, and d for a free crystal. Both change sign in the inverted crystal.", "The remaining notes are on the crystal's structure and ground state.", "The gap in r²SCAN+rVV10 is typically 20 to 30% too narrow, by our tests."], "caution": "The crystal's structure or ground state is in some doubt; see the notes after the results.", "structure": {"cell": {"a": 8.363, "b": 4.878, "c": 5.328, "beta": 112.34}, "sites": [["Mo", "2a", 0, 0.23, 0], ["Mo", "2a", 0.4989, 0.2696, 0.2446], ["O", "2a", -0.024, 0.5398, 0.1695], ["O", "2a", 0.107, -0.0299, 0.8019], ["O", "2a", 0.2937, 0.39, 0.1203], ["O", "2a", 0.482, 0.0244, 0.9339], ["O", "2a", 0.6026, 0.5064, 1.0299], ["O", "2a", 0.8024, 0.0815, 0.8817]], "relaxed_in": "r²SCAN+rVV10", "starting_structure": "a calculated one from the Materials Project"}, "values": {"largest_longitudinal_e_C_per_m2": null, "largest_longitudinal_d_pC_per_N": null, "largest_shear_d_pC_per_N": null, "size_of_hydrostatic_d_pC_per_N": null, "largest_longitudinal_g_mV_m_per_N": null, "largest_thickness_coupling_k2_percent": null, "largest_shear_thickness_coupling_k2_percent": null, "largest_clamped_film_e31f_C_per_m2": null, "largest_harvesting_figure_GPa": null, "e_C_per_m2": null, "d_pC_per_N": null}, "ground_state": {"method": "r²SCAN+rVV10", "program": "dft", "energy_above_hull_meV_per_atom": 79, "magnetic_order": "none"}, "notes_on_the_results": {"notes": ["No reliable coefficients were found. With the atoms free, the lowest eigenvalue of the elastic constants, which counts a shear's constant twice, is −124.7 GPa, and still −105.9 GPa with the vibrations and strains stiffened by their likely error, so in this method the structure is mechanically unstable. The lowest eigenvalue belongs to a strain in the proportions ε₄ = −0.6, ε₆ = 1, with x along a and y in the plane of a and b. What the strained cells gave in r²SCAN+rVV10 follows. Those numbers are for a cell that is held in this shape, and don't count as results. Elastic constants, with the atoms free and no field: C₁₁ = 72.7, C₁₂ = −6.8, C₁₃ = 50.9, C₂₂ = 117, C₂₃ = 44.9, C₃₃ = 154, C₄₄ = −17.5, C₅₅ = 42.9, C₆₆ = −46.6, C₁₅ = −20.7, C₂₅ = −30.8, C₃₅ = −46.9 and C₄₆ = 26.6 GPa. Piezoelectric stress coefficients, with x along a and y in the plane of a and b: e₁₁ = −0.92, e₁₂ = −0.21, e₁₃ = −0.38, e₁₅ = 0.09, e₂₄ = 7.97, e₂₆ = −5.66, e₃₁ = −0.32, e₃₂ = 1.22, e₃₃ = 1.61 and e₃₅ = −1.69 C/m².", "The remaining notes are on the crystal's structure and ground state.", "The crystal's relaxation moved far from the starting structure.", "The crystal lies 79 meV per atom above another structure of this formula, in space group P2_1/c.", "Another structure of this formula, a measured one (COD 9014987) in space group Pnma, lies 55 meV per atom below the crystal."]}, "run_times": {"this_property": ["r²SCAN+rVV10 finite-difference Γ-point phonons with their ground state (16 atoms, 72 k-points): 2.4 min on 16 vCPUs (AMD EPYC).", "r²SCAN DFPT permittivity and Born charges with their ground state (16 atoms, 72 k-points, further k-points of its own for the field's response): 60 s on 16 vCPUs (AMD EPYC).", "r²SCAN+rVV10 single point with Berry-phase polarisation, 9 runs (16 atoms, 196 k-points): 11 to 27 s each on 16 vCPUs (AMD EPYC), summing to 2.1 min.", "Together these used 88 vCPU-minutes."]}}